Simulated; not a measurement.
{"formula": "Mo6Mn6C", "space_group": "Fd-3m", "property": "relaxed structure and formation energy", "method": {"name": "r²SCAN", "program": "dft", "known_error": "On magnetic metals in our tests, it missed measured formation enthalpies by 0.08 eV per atom and volumes by 2% on average. Its competing phases and elements may have used any of our builds. Put on one zero, their energies agreed within 0.13 meV per atom in nine of ten, but about one magnetic run in fifty ended in another state."}, "notes": ["A learned potential took the relaxation's first steps, and DFT finished it. No distortion of lower symmetry was looked for, except any that an order of spins or orbitals brings, so the crystal may be unstable against one.", "The hull is built from a list of measured and predicted phases of these elements, in the same method. Most of those were relaxed by a learned potential and then loosely by DFT, which in a few left the potential's cell as it was.", "In our tests the cohesive energies of 22 transition metals missed by 0.4 eV per atom on average, and a compound carries its elements' errors in proportion.", "The states at the Fermi level are averaged over about 0.1 eV.", "A label such as Mn1 counts that element's sites, in the structure's order.", "Our list of phases has no other structure of this formula, so none was compared.", "r²SCAN can give a metal moments that are too large, or that the real one lacks, and can choose the wrong order."], "values": {"formation_energy_eV_per_atom": 0.046, "energy_above_hull_meV_per_atom": 76, "cohesive_energy_eV_per_atom": 4.63, "band_gap_eV": 0.0, "states_at_fermi_level_per_eV_per_atom": 0.85, "unenhanced_sommerfeld_coefficient_mJ_per_K2_per_mol_of_atoms": 2.0, "density_g_per_cm3": 8.8, "volume_Å3_per_atom": 13.32, "magnetic_order": "ferrimagnetic", "kind_of_order_is_decided_in_this_method": true, "net_moment_μB_per_formula_unit": 5.83, "dimensions_of_bonding": 3, "is_polar": false, "nearest_neighbours_Å": {"Mo–C": 2.12, "Mn–Mn": 2.42}, "neighbours": {"Mo": "1 C at 2.12 Å, 6 Mn (2 at 2.63, 2 at 2.84 and 2 at 2.85 Å) and 8 Mo (4 at 2.94 and 4 at 3.00 Å)", "Mn1": "6 Mn at 2.42 Å and 6 Mo at 2.85 Å [icosahedron]", "Mn2": "6 Mn (3 at 2.42 and 3 at 2.65 Å) and 6 Mo (3 at 2.63 and 3 at 2.84 Å)", "C": "6 Mo at 2.12 Å [CMo₆ octahedron]"}, "lowest_mixture_of_other_formulas": [{"formula": "Mn", "share_of_atoms": 0.462}, {"formula": "Mo", "share_of_atoms": 0.308}, {"formula": "Mo2C", "space_group": "Pbcn", "share_of_atoms": 0.231, "formation_energy_eV_per_atom": -0.132, "structure_is_from": "the Materials Project"}], "energy_above_that_mixture_meV_per_atom": 76}, "structure": {"origin_choice": 2, "cell": {"a": 11.147}, "sites": [["Mo", "48f", 0.4346, 0.125, 0.125], ["Mn", "16c", 0, 0, 0], ["Mn", "32e", 0.209, 0.209, 0.209], ["C", "8b", 0.375, 0.375, 0.375]], "relaxed_in": "r²SCAN", "before_relaxation": {"source": "a guess, made by putting other elements into another crystal's structure, and relaxing or resizing it with learned potentials", "space_group": "Fd-3m", "origin_choice": 2, "cell": {"a": 11.122}, "sites": [["Mo", "48f", 0.4332, 0.125, 0.125], ["Mn", "16c", 0, 0, 0], ["Mn", "32e", 0.2083, 0.2083, 0.2083], ["C", "8b", 0.375, 0.375, 0.375]]}}, "notes_on_the_results": {"notes": ["The formation energy is relative to bcc Mo, antiferromagnetic δ-Mn (lower in r²SCAN than its usual form) and graphite.", "The relaxed crystal is itself among the listed phases, one built by analogy with a form of Mo₆Ni₆C."]}, "run_times": {"relaxation_and_ground_state": ["The learned potential PET-OMat, first guess at the structure, which DFT may not use (26 atoms): 11 s on 4 vCPUs (AMD EPYC).", "r²SCAN single point (26 atoms, 3×3×3 k-mesh, spin-polarised): 2.7 min on 4 vCPUs (Intel Xeon).", "r²SCAN single point (26 atoms, 5×5×5 k-mesh, spin-polarised, light settings): 41 s on 16 vCPUs (Intel Xeon).", "r²SCAN relaxation, 8 runs: from 9 s (26 atoms, 5×5×5 k-mesh, 6 steps) to 6.2 min (52 atoms, 64 k-points, spin-polarised, 7 steps) on 16 vCPUs (Intel Xeon), summing to 16 min.", "r²SCAN single point (26 atoms, 5×5×5 k-mesh, light settings): 13 s on 4 vCPUs (Intel Xeon).", "r²SCAN single point, 37 runs (spin-polarised): from 8 s (26 atoms, 128 k-points, light settings) to 2.5 min (26 atoms, 5×5×5 k-mesh, light settings) on 16 vCPUs (Intel Xeon), summing to 35 min.", "r²SCAN single point with band energies (26 atoms, 7×7×7 k-mesh, bands at 47 k-points, spin-polarised): 59 s on 16 vCPUs (Intel Xeon).", "Together these used 14 vCPU-hours."]}}